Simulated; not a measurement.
{"material": "amorphous Al₀.₈In₀.₂O₁.₅ on 4H-SiC", "family": "amorphous insulators on GaN and silicon carbide", "design": {"channel": "4H-SiC", "host": "Al", "guest": "In", "share": 0.2, "nitrogen": 0}, "what": "one cell of amorphous Al₀.₈In₀.₂O₁.₅", "formula": "Al40In10O75", "method": "Quenched from the melt with the learned potential PET-MAD, which also gave the vibrations, and relaxed with its cell in r²SCAN (our DFT code). The gap with vibrations is from one snapshot, so its difference from the gap at rest is noisy. A gap is at Γ. It passes over one filled level for every 20 anions, and up to as many empty ones that are spread over fewer than ten atoms. Our DFT code is version 0.2.0, and VASP is version 6.6.1, in our patched build r10. PET-MAD gives forces in two ways, as the gradient of its energy and by a quicker direct prediction, which needn't agree with it. This cell was quenched with the gradient, and the glasses in the method's own check against measurements with the direct forces. The optical permittivity is from r²SCAN in VASP.", "check_against_measurements": {"summary": "Barriers for holes were compared with 18 photoemission values from three groups, mostly of simple oxides on GaN. A change of insulator within one group's values was 0.63 eV off, against 1.03 eV for predicting no change, but among the metal oxides alone it was hardly better than predicting no change. Barriers for electrons failed the same check (1.6 eV off, no better than no change), and oxynitrides, the interface's own dipole and the other properties are unchecked.", "properties": {"barrier for holes": {"bar": "missed, with an error in a change of 0.63 eV, where 0.5 was allowed and predicting no change gives 1.03", "least_change_taken_as_resolved": "0.65 eV"}}, "failed": {"barrier for electrons": "an error in a change of 1.63 eV, against a bar of 0.50 and 1.60 for predicting no change"}}, "known_limit": "Against 12 measured cases on GaN and SiC, ten of this method's conduction edges were within about 0.8 eV, as often high as low. MgO's was about 3 eV too low, and that of an oxide of Al and Ti 1.5 eV too high. So a change in the barrier for electrons between insulators was no better than predicting none.", "caveats": ["By our own rule, a cell is partly crystallised if its cations' strongest Bragg peak is over half a perfect crystal's. Glassy ones have 0.15 to 0.4 of it, and some lie between.", "The hybrid's gaps of these glasses can miss those of real films by about 2 eV either way. Silica's is 9.9 eV against a measured 8.9 (Afanas'ev and Stesmans, 2000), and MgO's barriers on GaN are 2.3 eV for holes and 0.1 for electrons, against a measured 1.2 and 2.8 (Supardan and colleagues, 2019)."], "quench_ps": 13.8, "partly_crystallised": false, "density_g_cm3": 4.046, "optical_permittivity_zz": 3.088, "gap_ev": {"r2scan": 3.075, "hse06": 4.159, "dielectric_dependent_pbe0": 5.633, "dielectric_dependent_pbe0_with_vibrations": 4.929}, "cations": {"Al": {"anions_around": 4.625, "median_bond_angstrom": 1.813}, "In": {"anions_around": 5.4, "median_bond_angstrom": 2.141}}, "largest_force_left_ev_angstrom": 0.045, "structure_from_learned_potential": {"lattice_angstrom": [[11.228, 0.0, 0.0], [0.0, 11.228, 0.0], [0.0, 0.0, 11.228]], "sites_fractional": [["In", 0.9644, 0.4095, 0.0591], ["O", 0.0732, 0.2824, 0.9469], ["O", 0.2231, 0.498, 0.3598], ["O", 0.9669, 0.0032, 0.2594], ["O", 0.7704, 0.8591, 0.2012], ["O", 0.8892, 0.671, 0.8016], ["O", 0.8304, 0.1259, 0.6321], ["Al", 0.3871, 0.5267, 0.3489], ["O", 0.2428, 0.7039, 0.5538], ["O", 0.2588, 0.4473, 0.596], ["O", 0.1869, 0.0827, 0.8982], ["O", 0.7671, 0.0917, 0.1551], ["O", 0.533, 0.5782, 0.4054], ["O", 0.006, 0.9977, 0.7812], ["Al", 0.8897, 0.9265, 0.1174], ["O", 0.4405, 0.2344, 0.8374], ["Al", 0.0651, 0.8506, 0.7652], ["Al", 0.0107, 0.9405, 0.4004], ["In", 0.1797, 0.5973, 0.9551], ["In", 0.8721, 0.6591, 0.2399], ["O", 0.3911, 0.3676, 0.4043], ["Al", 0.1173, 0.8107, 0.2013], ["Al", 0.0642, 0.209, 0.5469], ["Al", 0.163, 0.5622, 0.6408], ["Al", 0.5123, 0.9431, 0.4047], ["In", 0.4354, 0.4656, 0.0153], ["Al", 0.3154, 0.1329, 0.8114], ["O", 0.5963, 0.2375, 0.2422], ["O", 0.6096, 0.3086, 0.4755], ["Al", 0.4952, 0.2438, 0.3847], ["Al", 0.2919, 0.7466, 0.6962], ["Al", 0.6652, 0.3433, 0.1342], ["O", 0.6739, 0.1235, 0.9472], ["O", 0.6755, 0.2724, 0.7507], ["In", 0.3561, 0.402, 0.757], ["In", 0.3283, 0.0786, 0.5012], ["Al", 0.6073, 0.0841, 0.1871], ["O", 0.3773, 0.1512, 0.3203], ["O", 0.1477, 0.9476, 0.129], ["O", 0.9621, 0.0664, 0.0379], ["Al", 0.71, 0.3792, 0.3787], ["O", 0.0207, 0.0558, 0.5116], ["Al", 0.5414, 0.655, 0.757], ["O", 0.2024, 0.1751, 0.1286], ["In", 0.2217, 0.907, 0.9608], ["O", 0.3538, 0.6322, 0.0093], ["Al", 0.2717, 0.7814, 0.4188], ["O", 0.074, 0.4737, 0.7634], ["O", 0.8018, 0.69, 0.5703], ["O", 0.0072, 0.8381, 0.6166], ["Al", 0.1067, 0.3271, 0.7947], ["Al", 0.9368, 0.539, 0.7209], ["O", 0.7704, 0.038, 0.3921], ["Al", 0.6739, 0.6244, 0.4872], ["Al", 0.2361, 0.3688, 0.4574], ["O", 0.3569, 0.847, 0.0895], ["O", 0.8327, 0.8665, 0.9746], ["O", 0.2171, 0.2149, 0.5095], ["O", 0.4853, 0.5192, 0.8214], ["Al", 0.7417, 0.8768, 0.3587], ["O", 0.3669, 0.9046, 0.4501], ["O", 0.1731, 0.6693, 0.1662], ["Al", 0.8443, 0.2515, 0.7323], ["Al", 0.5926, 0.5969, 0.2591], ["O", 0.825, 0.2776, 0.3526], ["O", 0.9553, 0.4741, 0.2433], ["O", 0.9976, 0.5723, 0.9856], ["O", 0.842, 0.4154, 0.7119], ["Al", 0.6859, 0.7815, 0.0864], ["Al", 0.8158, 0.1614, 0.0127], ["O", 0.7904, 0.6592, 0.0664], ["O", 0.8835, 0.1864, 0.8707], ["O", 0.2414, 0.6201, 0.7678], ["O", 0.892, 0.841, 0.4186], ["O", 0.3631, 0.3152, 0.1003], ["Al", 0.9674, 0.3385, 0.3235], ["O", 0.0153, 0.6532, 0.3605], ["O", 0.8007, 0.907, 0.6973], ["Al", 0.3913, 0.6982, 0.1509], ["O", 0.3512, 0.699, 0.3134], ["Al", 0.8519, 0.129, 0.2909], ["O", 0.7152, 0.6867, 0.3392], ["O", 0.5602, 0.7096, 0.1519], ["Al", 0.7837, 0.7504, 0.7125], ["O", 0.5988, 0.5871, 0.628], ["O", 0.3979, 0.9829, 0.8923], ["O", 0.602, 0.8904, 0.0081], ["In", 0.6662, 0.4137, 0.6311], ["O", 0.6302, 0.87, 0.4782], ["Al", 0.5902, 0.2417, 0.8809], ["O", 0.3484, 0.0451, 0.6805], ["O", 0.0173, 0.5994, 0.5963], ["Al", 0.9274, 0.9927, 0.643], ["O", 0.5888, 0.3546, 0.9993], ["O", 0.2209, 0.8641, 0.7647], ["Al", 0.2116, 0.3208, 0.0489], ["O", 0.4696, 0.0864, 0.1023], ["O", 0.448, 0.5306, 0.1997], ["O", 0.6796, 0.4589, 0.2395], ["O", 0.8095, 0.309, 0.0749], ["O", 0.0565, 0.3375, 0.4499], ["O", 0.013, 0.245, 0.6924], ["O", 0.9756, 0.7901, 0.1355], ["O", 0.1424, 0.8594, 0.3569], ["Al", 0.9521, 0.7151, 0.5066], ["Al", 0.0278, 0.1135, 0.8917], ["O", 0.14, 0.4317, 0.1337], ["Al", 0.4617, 0.9462, 0.0334], ["Al", 0.356, 0.1766, 0.169], ["O", 0.9916, 0.2124, 0.2321], ["Al", 0.0737, 0.0907, 0.1597], ["O", 0.0686, 0.7834, 0.9115], ["O", 0.4412, 0.7798, 0.7214], ["O", 0.7566, 0.4867, 0.4772], ["In", 0.6781, 0.0435, 0.5692], ["O", 0.5842, 0.0011, 0.7269], ["O", 0.5193, 0.0931, 0.4745], ["In", 0.7023, 0.9469, 0.8599], ["Al", 0.1149, 0.5478, 0.2556], ["Al", 0.9185, 0.7145, 0.968], ["O", 0.6585, 0.745, 0.8057], ["O", 0.2585, 0.421, 0.9236], ["Al", 0.4448, 0.9393, 0.7463], ["O", 0.2372, 0.2579, 0.7497], ["O", 0.5736, 0.9561, 0.2665]]}, "structure_after_r2scan": {"lattice_angstrom": [[11.536, -0.0, 0.115], [-0.0, 11.148, 0.011], [0.115, 0.011, 10.939]], "sites_fractional": [["In", 0.9629, 0.4064, 0.0635], ["O", 0.0677, 0.2763, 0.9516], ["O", 0.2281, 0.4932, 0.3552], ["O", 0.97, 0.0012, 0.265], ["O", 0.767, 0.862, 0.2062], ["O", 0.8822, 0.6662, 0.805], ["O", 0.8303, 0.1281, 0.6319], ["Al", 0.3918, 0.5282, 0.349], ["O", 0.2456, 0.7053, 0.5518], ["O", 0.2569, 0.4496, 0.5963], ["O", 0.1865, 0.0833, 0.8931], ["O", 0.7774, 0.0862, 0.1592], ["O", 0.5344, 0.5837, 0.4081], ["O", 0.0054, 0.9963, 0.7792], ["Al", 0.8852, 0.9311, 0.1213], ["O", 0.4413, 0.236, 0.8359], ["Al", 0.0677, 0.8525, 0.7603], ["Al", 0.015, 0.9359, 0.4085], ["In", 0.1741, 0.5978, 0.9638], ["In", 0.8732, 0.6519, 0.2392], ["O", 0.3985, 0.3703, 0.4089], ["Al", 0.1079, 0.8081, 0.2004], ["Al", 0.0689, 0.2085, 0.5534], ["Al", 0.1604, 0.5627, 0.6447], ["Al", 0.5162, 0.9464, 0.3878], ["In", 0.4331, 0.4654, 0.0154], ["Al", 0.3176, 0.1322, 0.8091], ["O", 0.5999, 0.2396, 0.2324], ["O", 0.6105, 0.3042, 0.4775], ["Al", 0.4997, 0.2441, 0.3796], ["Al", 0.294, 0.7465, 0.6966], ["Al", 0.6664, 0.3505, 0.1291], ["O", 0.6654, 0.1333, 0.9774], ["O", 0.6787, 0.2674, 0.7584], ["In", 0.3553, 0.4029, 0.7544], ["In", 0.331, 0.0792, 0.4929], ["Al", 0.6106, 0.0924, 0.1524], ["O", 0.3785, 0.1593, 0.3176], ["O", 0.1463, 0.944, 0.1271], ["O", 0.9662, 0.064, 0.0382], ["Al", 0.712, 0.3746, 0.3789], ["O", 0.0203, 0.0579, 0.5144], ["Al", 0.5398, 0.6572, 0.7588], ["O", 0.2007, 0.1735, 0.1336], ["In", 0.2239, 0.9078, 0.9581], ["O", 0.348, 0.6276, 0.0151], ["Al", 0.2744, 0.7836, 0.4134], ["O", 0.0718, 0.4723, 0.7643], ["O", 0.8032, 0.6874, 0.57], ["O", 0.0085, 0.8397, 0.6098], ["Al", 0.1188, 0.3305, 0.8034], ["Al", 0.9376, 0.5355, 0.7252], ["O", 0.7751, 0.0317, 0.4], ["Al", 0.6756, 0.6217, 0.4888], ["Al", 0.2445, 0.3675, 0.4566], ["O", 0.3584, 0.8468, 0.0906], ["O", 0.8259, 0.8691, 0.9772], ["O", 0.2156, 0.213, 0.5014], ["O", 0.4782, 0.5209, 0.8217], ["Al", 0.7505, 0.8686, 0.3677], ["O", 0.3713, 0.9056, 0.4349], ["O", 0.1606, 0.6668, 0.1617], ["Al", 0.848, 0.2501, 0.7357], ["Al", 0.597, 0.5982, 0.2587], ["O", 0.8247, 0.2721, 0.3598], ["O", 0.9507, 0.4701, 0.2498], ["O", 0.9934, 0.5714, 0.9899], ["O", 0.8446, 0.4114, 0.7143], ["Al", 0.6889, 0.7883, 0.0863], ["Al", 0.8191, 0.1624, 0.0196], ["O", 0.7885, 0.6608, 0.0671], ["O", 0.8766, 0.1747, 0.8724], ["O", 0.2388, 0.6217, 0.7719], ["O", 0.8964, 0.8362, 0.4167], ["O", 0.3525, 0.3203, 0.0966], ["Al", 0.9641, 0.3348, 0.3324], ["O", 0.0167, 0.6501, 0.3601], ["O", 0.8022, 0.904, 0.6976], ["Al", 0.4009, 0.7009, 0.1485], ["O", 0.3494, 0.6929, 0.308], ["Al", 0.855, 0.1244, 0.297], ["O", 0.7192, 0.6843, 0.3401], ["O", 0.5634, 0.7136, 0.1514], ["Al", 0.7813, 0.7466, 0.7157], ["O", 0.6045, 0.5845, 0.6336], ["O", 0.3969, 0.9807, 0.8907], ["O", 0.6011, 0.898, 0.0079], ["In", 0.6705, 0.4104, 0.6384], ["O", 0.6255, 0.8713, 0.4682], ["Al", 0.5851, 0.2428, 0.8871], ["O", 0.3573, 0.045, 0.6747], ["O", 0.0188, 0.6011, 0.5999], ["Al", 0.9234, 0.9939, 0.6436], ["O", 0.5871, 0.3641, 0.9965], ["O", 0.2195, 0.8654, 0.7609], ["Al", 0.2043, 0.3191, 0.0514], ["O", 0.4615, 0.0989, 0.0858], ["O", 0.4604, 0.5275, 0.1989], ["O", 0.6842, 0.4609, 0.2407], ["O", 0.8077, 0.3131, 0.0726], ["O", 0.0507, 0.3371, 0.459], ["O", 0.0205, 0.2382, 0.7074], ["O", 0.9689, 0.7919, 0.1353], ["O", 0.1431, 0.8564, 0.3578], ["Al", 0.9529, 0.7119, 0.5072], ["Al", 0.0281, 0.1158, 0.8859], ["O", 0.1335, 0.4307, 0.1366], ["Al", 0.4607, 0.9487, 0.0381], ["Al", 0.352, 0.179, 0.1646], ["O", 0.9897, 0.2126, 0.2322], ["Al", 0.0731, 0.088, 0.1598], ["O", 0.0631, 0.7807, 0.9069], ["O", 0.4407, 0.7802, 0.7202], ["O", 0.7552, 0.4829, 0.4795], ["In", 0.6753, 0.0582, 0.5635], ["O", 0.588, 0.0066, 0.7276], ["O", 0.5204, 0.0937, 0.4667], ["In", 0.7038, 0.9494, 0.8585], ["Al", 0.1137, 0.5456, 0.2605], ["Al", 0.9177, 0.7148, 0.9692], ["O", 0.6545, 0.7468, 0.8076], ["O", 0.2409, 0.4159, 0.9157], ["Al", 0.4516, 0.9413, 0.7432], ["O", 0.2421, 0.2564, 0.744], ["O", 0.5606, 0.9711, 0.2408]]}, "run_times": ["r²SCAN and HSE06 on the channel's crystal in our DFT code (8 atoms): 8 s on 16 vCPUs (Intel Xeon).", "melt and quench of the insulator on the channel with PET-MAD, 10 runs (295 atoms): 730 to 3,241 s each on 16 vCPUs (AMD EPYC, Intel Xeon).", "r²SCAN relaxation of the stack in our DFT code, 10 runs (391 atoms): 128 to 475 s each on 16 vCPUs (AMD EPYC, Intel Xeon).", "melt, quench and vibrations of the glass with PET-MAD, on its energy's gradient, 6 runs (125 atoms): 5,043 to 5,332 s each on 4 vCPUs (AMD EPYC).", "r²SCAN relaxation of the glass in our DFT code, 6 runs (125 atoms): 75 to 488 s each on 16 vCPUs (AMD EPYC, Intel Xeon).", "levels of the glass in our DFT code, once with HSE06 and twice with dielectric-dependent PBE0, 6 runs (125 atoms): 154 to 450 s each on 16 vCPUs (AMD EPYC, Intel Xeon)."]}